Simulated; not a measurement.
{"formula": "ScAmSe3", "space_group": "Cmcm", "property": "magnetic ground state among collinear orders", "method": {"name": "r²SCAN", "program": "dft", "known_error": "On compounds of Ce, Yb and the actinides in our tests, it told rightly whether a magnet has a net moment or is an antiferromagnet in 29 of 41, and gave moments to 30 of 43 that have no magnetic order."}, "notes": ["The moments are spins alone, and a site's is that within a sphere whose radius is about 0.4 of its atom's shortest bond.", "A label such as Se1 counts that element's sites, in the structure's order.", "The values with spin–orbit coupling rest on a further run, with no atom moved and the spins started along c. All the others leave it out.", "The polarisation is averaged over about 0.1 eV.", "Nearly all the compounds of Am from which the hull is built are copies of like elements' compounds, so a missing competing phase is likelier than usual.", "A partly filled 5f shell has several states in r²SCAN, and a calculation can end in one that is up to 0.1 eV per atom above the lowest, with another gap and another ranking of the magnetic orders. In our tests against measurement, r²SCAN bound trivalent americium too weakly, by about 0.8 eV for each Am atom, and tetravalent by 0.4. So it can make americium divalent where it really isn't.", "The moments on americium are the spins alone, without the orbital moment. In trivalent americium, the usual kind, the orbital moment cancels the spin, so americium may really have no moment.", "r²SCAN can give a metal moments that are too large, or that the real one lacks, and can choose the wrong order."], "caution": "Some of these results are doubtful; see the notes after them.", "values": {"magnetic_order": "ferromagnetic", "kind_of_order_is_decided_in_this_method": true, "net_moment_μB_per_formula_unit": 6.01, "magnetisation_T": 0.57, "site_moments_μB": {"Am": 6.06, "Se1": -0.11, "Se2": -0.11}, "spin_polarisation_at_fermi_level_percent": 95, "with_spin_orbit": {"sizes_of_spin_moments_μB": {"Am": 5.85}, "net_spin_moment_μB_per_formula_unit": 5.87}, "without_it_on_the_same_k_points": {"sizes_of_spin_moments_μB": {"Am": 6.06}, "net_spin_moment_μB_per_formula_unit": 6.01}, "list_of_orders": [{"order": "parallel spins", "energy_meV_per_magnetic_atom": 0}, {"order": "spins opposed in none of the Am–Am pairs at 3.95 Å, none at 5.23 Å and half at 6.69 Å", "energy_meV_per_magnetic_atom": 11.7}, {"order": "spins opposed in none of the Am–Am pairs at 3.95 Å, none at 5.23 Å and all at 6.69 Å", "energy_meV_per_magnetic_atom": 19.8}, {"order": "spins opposed in none of the Am–Am pairs at 3.95 Å, half at 5.23 Å and none at 6.69 Å", "energy_meV_per_magnetic_atom": 28}, {"order": "spins opposed in all of the Am–Am pairs at 3.95 Å, half at 5.23 Å and half at 6.69 Å", "energy_meV_per_magnetic_atom": 49}]}, "structure": {"cell": {"a": 3.952, "b": 12.778, "c": 9.688}, "sites": [["Sc", "4a", 0, 0, 0], ["Am", "4c", 0, 0.2526, 0.25], ["Se", "4c", 0, 0.9196, 0.25], ["Se", "8f", 0, 0.3602, 0.5594]], "relaxed_in": "r²SCAN", "starting_structure": "a guess, made by putting other elements into another crystal's structure, with its cell estimated from like compounds, by learned potentials and a fit to DFT's volumes"}, "ground_state": {"method": "r²SCAN", "program": "dft", "energy_above_hull_meV_per_atom": 38}, "notes_on_the_results": {"notes": ["By their coarse meshes of k-points, the list's energies can be several meV off.", "This is the lowest state found from eight collinear starts. The list's distances and energies, per Am, are from rougher runs with fewer k-points, on the structure relaxed from parallel spins. With the two compared states relaxed and with the full k-points, the best other state of short period (spins opposed in none of the pairs at 3.95 Å, none at 5.23 Å and all at 6.69 Å) lies 18.1 meV per Am higher. An order that turns over less often, as with two layers up and two down, or unevenly, as with one spin in four, lies closer to parallel spins, at +10.1 meV per Am with the full k-points, but isn't counted as the best other state. The list leaves out further states, from +33 up.", "It isn't a half-metal: the minority spin has a gap of 0.93 eV, but the Fermi level lies 0.12 eV below it. r²SCAN puts the filled 5f levels of americium too high and the empty ones too low, which can close a gap, and then makes its magnetic order and spin polarisation unreliable.", "Spin–orbit coupling takes the ground state's density of states at the Fermi level from 0.56 to 1.03 per eV per atom. So large a change may come from a sharp peak, and is then unreliable."]}}